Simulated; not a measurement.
{"formula": "YCuMnTe3", "space_group": "Cmcm", "property": "lattice thermal conductivity", "of": {"temperature_K": 300}, "method": {"name": "the phonons' Boltzmann equation with three-phonon, four-phonon and isotope scattering but none by spins, and wave-like tunnelling between branches, on forces from r²SCAN+rVV10", "program": "The DFT code, phono3py 4.13 and FourPhonon 1.3, with our own scripts for the force constants", "known_error": "In our test of r²SCAN+rVV10 near 300 K on 14 crystals of layers or chains, and none of molecules, it was typically a factor of 1.4 from the measured value, and mostly too high. None of those was a metal or a magnet, or held hydrogen."}, "notes": ["The crystal is taken as perfectly ordered, and any mixing of its elements on one kind of site, as in a solid solution, would usually lower the conductivity, and greatly if their masses differ widely.", "The conductivity is a mean over directions, for the perfect lattice as it is at 0 K, whether or not that survives to this temperature.", "Across weak bonds the value is the least sure: in three layered crystals, other random supercells moved it by 11 to 24%, and the ratio of the best direction to the worst by up to 37%.", "The forces are those of the antiferromagnetic state that was calculated, at 0 K. Heat that the spins carry is left out, and so is their scattering of phonons. That scattering would lower the lattice's part, above all where the spins are disordered. In our test at 300 K, MnF₂, MnO and MnTe, and NiO and Fe₂O₃ with a U, came out at 0.7 to 1.4 times their measured conductivities, but Cr₂O₃ at 3.4 times.", "The strongest bonds set the cubic forces' share, which says little of a loosely held atom.", "The carriers' medians are weighted by the heat that each mode carries, and that of the free path needn't be the product of the other two. These medians follow whichever modes still carry the heat, so more scattering can raise them.", "The carriers' speed along a direction is only its part that way, and the figures that name no direction are of the mean.", "Branches are counted from the lowest at each wavevector.", "The phonons' mesh has 750 wavevectors, and a listed mode's share of the heat is that of all its equivalent wavevectors together. The modes nearest Γ also stand for the longer waves that the mesh misses, so their shares, and those of the lowest frequencies, depend on the mesh.", "Tunnelling between branches is in the conductivity, and is left out of the shares of the heat and of the medians.", "An element's sites are numbered in the order in which the structure lists them.", "The heat capacity and the diffusivity too are the vibrations' alone.", "Wavevectors q are in the reciprocal axes of the conventional cell. After ≡ comes the shortest equivalent one.", "The values leave out spin–orbit coupling.", "The remaining notes are on the crystal's structure and ground state.", "The ground state's two gaps alone don't show whether spin–orbit coupling has inverted the bands.", "Without a U, the gap in r²SCAN+rVV10 of a compound with moments on an open d shell can be several times too narrow.", "With spin–orbit coupling a gap in r²SCAN+rVV10 is usually too narrow, unless the bands are inverted, so it needn't be nearer the real one than the gap without.", "r²SCAN+rVV10 can choose the wrong magnetic order, or give one to a crystal that really has none."], "caution": "Some of these results are doubtful; see the notes after them.", "values": {"conductivity_W_per_m_K": 1.7, "conductivity_by_axis_W_per_m_K": {"a": 3.0, "b": 0.58, "c": 1.5}, "isotopically_pure_conductivity_W_per_m_K": 1.7, "conductivity_in_100_nm_grains_W_per_m_K": 1.2, "conductivity_by_axis_within_one_100_nm_grain_W_per_m_K": {"a": 2.2, "b": 0.31, "c": 1.2}, "frequency_below_which_heat_is_carried_in_100_nm_grains_cm-1": {"50%": 36, "90%": 97}, "percent_of_heat_by_the_lowest_three_branches_in_100_nm_grains": 62, "lattice_thermal_diffusivity_mm2_per_s": 1.2, "isochoric_heat_capacity_MJ_per_m3_K": 1.43, "heat_carriers": {"median_free_path_nm": 24, "median_speed_km_per_s": 1.7, "median_lifetime_ps": 13, "percent_of_heat_capacity_that_carries_half_the_heat": 1.2}, "heat_carriers_along_the_best_direction": {"median_speed_km_per_s": 1.7, "median_lifetime_ps": 11, "percent_of_heat_capacity_that_carries_half_the_heat": 0.77}, "heat_carriers_along_the_worst_direction": {"median_speed_km_per_s": 1.2, "median_lifetime_ps": 62, "percent_of_heat_capacity_that_carries_half_the_heat": 0.06}, "frequency_below_which_heat_is_carried_cm-1": {"50%": 27, "90%": 83}, "percent_of_heat_by_frequency_cm-1": {"0 to 20": 19, "20 to 40": 46, "40 to 60": 19, "60 to 80": 5, "80 to 100": 4, "100 to 120": 2, "over 120": 5}, "percent_of_heat_by_branch": {"1": 22, "2": 25, "3": 23, "4": 8, "5": 5, "6": 1, "7 to 36": 15}, "modes_that_carry_the_most_heat": [{"branch": 3, "at": "q = (1/15, 1/5, 0)", "equivalent_wavevectors": 4, "frequency_cm-1": 23, "speed_km_per_s": 3.9, "lifetime_ps": 36, "percent_of_heat": 3.4}, {"branch": 3, "at": "q = (1/15, 0, 0)", "equivalent_wavevectors": 2, "frequency_cm-1": 22, "speed_km_per_s": 4.0, "lifetime_ps": 38, "percent_of_heat": 2.4}, {"branch": 3, "at": "q = (0, 1/5, 0)", "equivalent_wavevectors": 2, "frequency_cm-1": 10, "speed_km_per_s": 2.1, "lifetime_ps": 130, "percent_of_heat": 1.8}, {"branch": 2, "at": "q = (1/15, 4/5, 1/5)", "equivalent_wavevectors": 8, "frequency_cm-1": 25, "speed_km_per_s": 2.8, "lifetime_ps": 26, "percent_of_heat": 1.8}, {"branch": 2, "at": "q = (1/15, 4/5, 0)", "equivalent_wavevectors": 4, "frequency_cm-1": 23, "speed_km_per_s": 3.0, "lifetime_ps": 41, "percent_of_heat": 1.8}, {"branch": 3, "at": "q = (1/15, 2/5, 0)", "equivalent_wavevectors": 4, "frequency_cm-1": 24, "speed_km_per_s": 3.2, "lifetime_ps": 32, "percent_of_heat": 1.7}, {"branch": 1, "at": "q = (1/15, 0, 0)", "equivalent_wavevectors": 2, "frequency_cm-1": 3, "speed_km_per_s": 1.2, "lifetime_ps": 300, "percent_of_heat": 1.7}, {"branch": 2, "at": "q = (1/15, 1/5, 1/5)", "equivalent_wavevectors": 8, "frequency_cm-1": 22, "speed_km_per_s": 2.3, "lifetime_ps": 24, "percent_of_heat": 1.6}], "heat_capacity_weighted_anharmonic_linewidth_percent_of_frequency": 4.3, "cubic_forces_at_classical_thermal_displacements_percent_of_harmonic": 22, "four_phonon_percent_of_heat_carrying_phonons_scattering": 9, "tunnelling_percent_of_conductivity": 7}, "structure": {"cell": {"a": 4.131, "b": 14.502, "c": 11.302}, "sites": [["Y", "4a", 0, 0, 0], ["Cu", "4c", 0, 0.479, 0.25], ["Mn", "4c", 0, 0.8669, 0.25], ["Te", "4c", 0, 0.0857, 0.25], ["Te", "8f", 0, 0.3527, 0.0742]], "relaxed_in": "r²SCAN+rVV10", "starting_structure": "a calculated one from the Open Quantum Materials Database"}, "ground_state": {"method": "r²SCAN+rVV10", "program": "dft", "energy_above_hull_meV_per_atom": 83, "magnetic_order": "antiferromagnetic"}, "notes_on_the_results": {"notes": ["The force constants were fitted to the forces in 118 randomly displaced supercells, without the long-range forces of Born charges, which couldn't be calculated.", "The conductivity would be 10% higher without four-phonon scattering, and 1% lower in the relaxation-time approximation.", "Our own correction for the longest sound waves, which phono3py's mesh samples poorly, gives 9% of the conductivity.", "The grains' walls are taken to scatter every phonon. The conductivity in grains includes 0.12 W/(m K) of tunnelling, which was calculated again with the walls' scattering added to the modes' widths. The values by axis within one grain include tunnelling.", "Tunnelling isn't calculated again for the mean values without four-phonon scattering and with one isotope of each element, but is held at 0.12 W/(m K).", "By the fitted force constants, the lowest optical mode at Γ is 36 cm⁻¹, with 68% of its kinetic energy on Te (51% on Te2 and 17% on Te1) and 29% on Y; and the lowest mode of the waves that double the cell, at the zone-boundary point q = (1, 0, 0) ≡ (0, 1, 0), is 12 cm⁻¹, moving the atoms mostly along a, with 64% of its kinetic energy on Te (41% on Te2 and 23% on Te1), 15% on Y and 11% on Cu. Under 40 cm⁻¹ the fit can be off by tens of cm⁻¹, and can hide a weak instability. A mode can be low because its atoms are heavy, so these shares needn't show which atom is held most loosely.", "At 300 K its phonons are strongly damped. Heat then also shifts their frequencies, which is left out, and can change the value by a third or more.", "A separate calculation of its harmonic spectrum, by frozen waves, found no imaginary mode at its own wavevectors."]}, "run_times": {"this_property": ["Drawing of randomly displaced supercells: 1 s on 4 vCPUs (AMD EPYC).", "r²SCAN+rVV10 single point, 122 runs (spin-polarised): from 33 s (36 atoms, 16 k-points) to 6.1 min (60 atoms, 30 k-points) on 16 vCPUs, summing to 4.0 h.", "PBEsol+U single point, 5 runs (12 atoms, spin-polarised): from 17 s (20 k-points, light settings) to 2.0 min (160 k-points) on 4 vCPUs (Intel Xeon), summing to 3.6 min.", "PBEsol+U search for the lowest filling of the orbitals, 2 runs (12 atoms, 10 k-points, spin-polarised, light settings): 23 to 27 s each on 4 vCPUs (Intel Xeon).", "PBEsol+U relaxation, 2 runs (12 atoms, spin-polarised): 22 s (108 k-points, 2 steps) and 33 s (81 k-points, 8 steps) on 16 vCPUs (Intel Xeon).", "PBEsol+U single point with band energies (12 atoms, 108 k-points, bands at 100 k-points, spin-polarised): 71 s on 16 vCPUs (Intel Xeon).", "PBEsol+U single point with band energies, 2 runs (12 atoms, 108 k-points, spin-polarised): 56 s (bands at 7 k-points) and 60 s (bands at 8 k-points) on 4 vCPUs (Intel Xeon).", "phono3py and FourPhonon, phonon Boltzmann transport with three-phonon scattering and randomly sampled four-phonon processes, after a fit of force constants to given forces (12 atoms, 750 three-phonon q-points): 3.5 min on 16 vCPUs (AMD EPYC).", "Together these used 67 vCPU-hours."]}}